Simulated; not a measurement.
{"property": "core-level binding energies and their shifts (XPS)", "surface": "bare β-Ga₂O₃(010)", "species": "SiH2Cl2 (dichlorosilane), after a reaction on the surface. It is split into SiH2 (bonded to the surface's O) and 2 × Cl (bonded to the surface's Ga). Within the adsorbate 2 Si–Cl bonds opened. Within the slab 1 Ga–O bond opened.", "structure_from": "r²SCAN+rVV10 in our DFT code relaxed it, after a search with a learned potential. That search was for the whole adsorbate and met this product on the way, so other products may lie lower, and the barrier to it wasn't calculated. In that functional it lies at -4.04 eV from the clean slab and the free adsorbate.", "series": ["Core levels of the products of the adsorption of the chlorosilanes on bare β-Ga₂O₃(010), changing the number of Cl", "Core levels of the products of the adsorption of the disubstituted silanes, SiH2X2, on bare β-Ga₂O₃(010), changing the group X", "Core levels of the products of the adsorption of SiH2Cl2 on bare oxides, changing the oxide", "Core levels of the products of the adsorption of SiH2Cl2 on β-Ga₂O₃(010), changing how the surface is ended"], "slab": "The slab was cut from the bulk crystal, with 6 planes, of which the lowest 2 are held. Its back is bare and relaxed. Here its cell has 48 Ga, 72 O, Si, 2 H and 2 Cl in all, on 1.37 nm², which makes 0.73 of the added species per nm². The clean face is metastable, as a rearranged form of a slab of 120 atoms lies about 1.2 eV lower in r²SCAN+rVV10.", "definition": "A binding energy is the energy that takes one electron out of that atom's core shell, with the other electrons relaxed and the nuclei held, as in the main line of an X-ray photoelectron spectrum (XPS). It counts from the clean face's vacuum level, with the substrate's own lines held where they are on the clean face, as spectra are aligned in practice. A measured spectrum counts from the sample's Fermi level, and so lies several eV lower, so it's the distances between the lines here, the substrate's included, that compare with one. A shift is this line less the other, so that a positive one is a higher binding energy. Its initial-state part is the change in the depth of the shell's Kohn–Sham level without a hole, and its final-state part is the rest, which is negative where the hole is better screened. Satellites, multiplets and vibrations are left out.", "method": "Plane-wave PAW DFT in VASP 6.6.1, in r²SCAN, HSE06 and PBEsol, all on that one structure, with a cutoff of 450 eV, real-space projectors, Gaussian smearing of 0.05 eV, the Γ point, and the Coulomb kernel cut off across the vacuum. The PAW files are Ga_d, O, Si_GW, H and Cl_GW. Each energy is the difference of two self-consistent total energies, with and without the hole (ΔSCF). The hole is spherical and has no spin, and the rest of the core is frozen. The runs have no spin. The electron leaves the slab. Our own classical correction turns the thin slab, with a hole in every cell, into a thick solid with one hole. It treats the hole as a charge in a layered dielectric (after Komsa and Pasquarello, Phys. Rev. Lett. 110, 095505, 2013), whose permittivity is the slab's own answer to a field in r²SCAN. With a hole the bands' fillings are held, with few or no empty bands, so VASP's warnings of too few bands and of their order are expected. The energy is minimised until a step gains under 3 meV, or for at most 16 steps (twice, if those still gain over 30), in PBEsol from the ground state's orbitals, and then in each other functional from the last one's. That aims at the state which grows out of the ground state, though where the hole pulls an empty level down, electrons can drift into it. Charges are Bader's, from critic2, and count the hole's own. They're only a rough guide to a shift, since a hole makes its atom's basin swell, and the border between two atoms of one element moves easily. So a species' gain of Bader electrons overstates what the hole draws from the slab, most of all where its atom is bonded to the surface. A bond here is a distance within about 0.4 Å of the sum of two covalent radii. For H that is 0.3 Å, so a line's fragment may be named without an H that bridges to the surface.", "scale": "The calculation gives only differences, so each functional is made to match one measured line of each element, which no shift depends on: Si 2p3/2 at 107.1 eV in SiH4 gas (our estimate from the 107.3 eV that Ozaki et al., 2016 give for Si 2p, which we take for the doublet's centre); Cl 2p3/2 at 207.39 eV in HCl gas (as given by Beach, 1985); Ga 2p3/2 at 1116.4 eV from the Fermi level in gallium (as given by the X-Ray Data Booklet), with HSE06 made to match r²SCAN on GaMe3 gas instead; O 1s at 539.9 eV in H2O gas (as given by Ozaki et al., 2016). ", "known_errors": "Our lab check was on OH, water and small molecules on oxides, half of them on TiO₂. r²SCAN missed 14 measured shifts between two lines of one element in one sample by 0.30 eV on average, or 11% of their mean size (HSE06 by 0.31 eV and PBEsol by 0.29 eV), and by 1.1 at most, and had the right sign in 14 of the 14 of 0.2 eV or more. It missed 4 distances between lines of unlike elements by 0.34 eV on average, or 0.16% (HSE06 by 0.26 eV and PBEsol by 0.53 eV), and by 0.5 at most. That met our own marks. It had no case like this one, with such a species on this sort of substrate, so these values' errors may be larger. The scale of Ga is set in a metallic crystal, and carries over to other materials less well. On such scales r²SCAN's binding energies of gases were off from measurements by -0.1 to +0.1 eV for Sn, -1.2 to -0.3 eV for Ti, -1.1 to -0.3 eV for Cr, +0.3 to +0.4 eV for Fe and +0.2 to +0.9 eV for Co (at most 0.3%), and no other element was tested. A distance between such a line and another element's has that error too, and shifts between like compounds should be surer. On the molecules by which we chose the PAW files, r²SCAN's shifts differed on average from those of all-electron PySCF, whose whole core relaxes, by 0.18 eV for Si (7%; 6 molecules; 0.11 eV in the final-state part alone), 0.09 eV for Cl (3%; 7 molecules; 0.03 eV in the final-state part alone), 0.04 eV for Ga (2%; 4 molecules; 0.29 eV in the final-state part alone) and 0.03 eV for O (2%; 8 molecules; 0.05 eV in the final-state part alone). In tests on a few insulators and semiconductors, a line moved by 0.03 eV on average and 0.16 at most with the holes twice as far apart, at the same coverage (21 holes, in PBEsol); by 0.03 eV on average and 0.10 at most with a thicker slab (9 holes, in PBEsol); by 0.01 eV on average and 0.08 at most with a finer k-mesh (15 holes, in PBEsol); by 0.03 eV on average and 0.13 at most with a cutoff of 600 eV and exact projectors (9 holes, in r²SCAN). Between our thin slabs of one compound, the distance of the substrate's own lines from each other varies by up to about 0.4 eV (0.7 in SrTiO₃). No shift of a surface species from a free molecule was checked against measurements, and such a one also has the error of the face's vacuum level. The lines are for this coverage, and include the field of the species in the other cells. In three PBEsol tests outside metals, a quarter of the coverage moved a line by 0.14 to 0.37 eV, or 14 to 27% of the species' change to the vacuum level. A line also depends on its structure: bonds 0.02 Å shorter moved one molecule's Hf 4f by 0.22 eV.", "substrate": {"about": "Its own lines are of a hole on one atom near the clean slab's middle, which is only 4 Å under its outermost atoms, moved by their initial-state shifts to the mean of that element's atoms there.", "binding_energy_eV": {"Ga 2p3/2": {"r²SCAN": 1123.11, "HSE06": 1123.21, "PBEsol": 1122.89}, "O 1s": {"r²SCAN": 536.34, "HSE06": 536.29, "PBEsol": 536.42}}, "standard_deviation_of_those_atoms'_levels_in_r²SCAN_eV": {"Ga": 0.11, "O": 0.21}, "electronic_permittivity_in_the_slab's_middle_in_r²SCAN": 3.9, "change_of_the_vacuum_level_from_the_clean_face's_in_r²SCAN_eV": -0.01}, "lines": [{"line": "Si 2p3/2", "atom": "Si1", "which_is": "Si in SiH2, bonded to 2 H, and to 2 O of the surface", "atoms_like_it_with_itself": 1, "bond_lengths_ang": {"H": [1.46, 1.48], "surface O": [1.66, 1.7]}, "height_over_the_clean_face's_outermost_heavy_atom_ang": 1.1, "binding_energy_eV": {"r²SCAN": 107.95, "HSE06": 108.0, "PBEsol": 107.77}, "shifts": [{"from": "free SiH2Cl2's Si bonded to 2 H and 2 Cl", "eV": {"r²SCAN": -0.9, "HSE06": -0.88, "PBEsol": -0.97}, "initial-state_part_in_r²SCAN_eV": 0.24, "final-state_part_in_r²SCAN_eV": -1.14}], "in_r²SCAN": {"bader_charge_without_and_with_the_hole_e": [2.89, 2.47], "species'_gain_of_bader_electrons_with_the_hole": 0.46, "correction_for_the_hole's_images_already_included_eV": 2.32}}, {"line": "Cl 2p3/2", "atom": "Cl2", "which_is": "Cl, bonded to 2 Ga of the surface", "atoms_like_it_with_itself": 1, "bond_lengths_ang": {"surface Ga": [2.27, 2.45]}, "height_over_the_clean_face's_outermost_heavy_atom_ang": 1.5, "binding_energy_eV": {"r²SCAN": 205.54, "HSE06": 205.57, "PBEsol": 205.53}, "shifts": [{"from": "free SiH2Cl2's Cl bonded to Si", "eV": {"r²SCAN": -0.92, "HSE06": -0.86, "PBEsol": -0.93}, "initial-state_part_in_r²SCAN_eV": 0.92, "final-state_part_in_r²SCAN_eV": -1.84}], "in_r²SCAN": {"bader_charge_without_and_with_the_hole_e": [-0.55, 0.08], "species'_gain_of_bader_electrons_with_the_hole": 0.33, "correction_for_the_hole's_images_already_included_eV": 2.32}}, {"line": "Cl 2p3/2", "atom": "Cl3", "which_is": "Cl, bonded to Ga of the surface", "atoms_like_it_with_itself": 1, "bond_lengths_ang": {"surface Ga": [2.14]}, "height_over_the_clean_face's_outermost_heavy_atom_ang": 2.0, "binding_energy_eV": {"r²SCAN": 204.47, "HSE06": 204.47, "PBEsol": 204.49}, "shifts": [{"from": "free SiH2Cl2's Cl bonded to Si", "eV": {"r²SCAN": -1.99, "HSE06": -1.97, "PBEsol": -1.97}, "initial-state_part_in_r²SCAN_eV": -0.53, "final-state_part_in_r²SCAN_eV": -1.46}], "in_r²SCAN": {"bader_charge_without_and_with_the_hole_e": [-0.58, 0.12], "species'_gain_of_bader_electrons_with_the_hole": 0.29, "correction_for_the_hole's_images_already_included_eV": 2.41}}, {"line": "Ga 2p3/2", "atom": "Ga4", "which_is": "surface Ga bonded to 3 O, and to Cl of the species", "atoms_like_it_with_itself": 3, "bond_lengths_ang": {"O": [1.84, 1.85, 1.97], "species Cl": [2.14]}, "height_over_the_clean_face's_outermost_heavy_atom_ang": 0.0, "binding_energy_eV": {"r²SCAN": 1123.78, "HSE06": 1123.88, "PBEsol": 1123.57}, "shifts": [{"from": "the substrate's own line", "eV": {"r²SCAN": 0.68, "HSE06": 0.67, "PBEsol": 0.67}, "initial-state_part_in_r²SCAN_eV": 0.67, "final-state_part_in_r²SCAN_eV": 0.01}], "in_r²SCAN": {"bader_charge_without_and_with_the_hole_e": [1.82, 2.19], "range_of_the_like_atoms'_initial-state_shifts_from_this_one_eV": [-0.23, 0.34], "correction_for_the_hole's_images_already_included_eV": 2.24}}, {"line": "O 1s", "atom": "O5", "which_is": "surface O bonded to 2 Ga, and to Si of the species", "atoms_like_it_with_itself": 2, "bond_lengths_ang": {"Ga": [1.97, 1.99], "species Si": [1.66]}, "height_over_the_clean_face's_outermost_heavy_atom_ang": 0.0, "binding_energy_eV": {"r²SCAN": 537.85, "HSE06": 537.81, "PBEsol": 537.82}, "shifts": [{"from": "the substrate's own line", "eV": {"r²SCAN": 1.5, "HSE06": 1.52, "PBEsol": 1.4}, "initial-state_part_in_r²SCAN_eV": 1.21, "final-state_part_in_r²SCAN_eV": 0.29}], "in_r²SCAN": {"bader_charge_without_and_with_the_hole_e": [-1.47, -0.88], "range_of_the_like_atoms'_initial-state_shifts_from_this_one_eV": [0.0, 0.3], "correction_for_the_hole's_images_already_included_eV": 2.23}}, {"line": "Ga 2p3/2", "atom": "Ga6", "which_is": "surface Ga bonded to 5 O", "atoms_like_it_with_itself": 1, "bond_lengths_ang": {"O": [1.84, 1.9, 1.96, 1.99, 2.04]}, "height_over_the_clean_face's_outermost_heavy_atom_ang": -1.8, "binding_energy_eV": {"r²SCAN": 1123.82, "HSE06": 1123.95, "PBEsol": 1123.56}, "shifts": [{"from": "the substrate's own line", "eV": {"r²SCAN": 0.72, "HSE06": 0.74, "PBEsol": 0.66}, "initial-state_part_in_r²SCAN_eV": 0.72, "final-state_part_in_r²SCAN_eV": 0.0}], "in_r²SCAN": {"bader_charge_without_and_with_the_hole_e": [1.95, 2.33], "correction_for_the_hole's_images_already_included_eV": 2.08}}], "agreement_of_the_functionals": {"shifts_whose_sign_they_agree_on": 6, "shifts_whose_sign_they_disagree_on": 0, "their_mean_span": "0.06 eV, or 6% of the shifts' mean size"}, "clean_face's_top_atoms'_binding_energies_in_r²SCAN_eV": ["O bonded to 2 Ga, 0.0 Å deep: 535.48", "Ga bonded to 3 O, 0.4 Å deep: 1123.61", "O bonded to 3 Ga, 0.0 Å deep: 536.66", "Ga bonded to 4 O, 0.4 Å deep: 1123.31", "Ga bonded to 6 O, 1.5 Å deep: 1123.10", "O bonded to 4 Ga, 1.7 Å deep: 536.50", "Ga bonded to 4 O, 1.5 Å deep: 1122.93", "O bonded to 3 Ga, 1.7 Å deep: 536.18"], "structure": {"about": "In Å, with z along the outward normal. The atoms with lines are numbered, and the rest of the species and the slab's nearest atoms follow.", "cell_ang": [[11.595, 0.0, 0.0], [-2.913, 11.854, 0.0], [0.0, 0.0, 21.0]], "atoms": ["Si1 0.00 0.00 0.00", "Cl2 1.75 -2.62 0.38", "Cl3 -2.95 -2.36 0.83", "Ga4 -2.81 -1.45 -1.10", "O5 -1.00 -0.66 -1.15", "Ga6 -0.05 -0.67 -2.90", "H -0.08 -0.72 1.27", "H -0.31 1.44 0.15", "O 1.53 0.02 -0.73", "O -1.21 -0.63 -4.32", "O -4.22 -0.29 -1.26", "O -2.71 -2.48 -2.64", "O 0.28 -2.53 -2.73", "O 0.23 1.26 -2.75", "O 1.47 -0.49 -4.25", "Ga 2.99 -1.44 -1.11", "Ga 0.35 -3.74 -1.30", "O -1.24 3.44 -1.18", "Ga 1.70 1.72 -1.57", "O 1.76 -4.89 -1.33", "Ga 0.05 -0.66 -5.77", "O 1.61 3.43 -1.17", "Ga -1.29 2.42 -2.68", "Ga -2.81 -1.57 -4.27", "Ga 1.76 1.48 -4.42", "Ga 0.20 -3.58 -4.31", "O -2.79 1.39 -2.92", "O 2.90 -2.49 -2.64", "Ga -4.13 1.52 -1.59", "O -5.46 -2.61 -2.70", "Ga -2.41 -4.43 -2.52", "O -1.23 -4.47 -1.12"]}, "run_times": ["the ground state of a slab in VASP, in PBEsol and then r²SCAN and then HSE06, with its answer to a field (125 atoms): 4,009 s on 16 vCPUs (Intel Xeon).", "a core hole of a slab in VASP, in PBEsol and then r²SCAN and then HSE06, 6 runs (125 atoms): 1,831 to 2,238 s each on 16 vCPUs (AMD EPYC, Intel Xeon)."]}